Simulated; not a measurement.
{"what": "The passage of one Ar atom from the gas through monolayer 1H-MoSe₂ with one Mo vacancy.", "series": ["Gases through monolayer 1H-MoSe₂ with one Mo vacancy (the gas changes)", "Ar through openings in monolayer 1H-MoSe₂ (the opening changes)", "Ar through sheets with one metal vacancy (the sheet changes)"], "method": "Plane-wave PAW DFT in VASP 6.6.1, with Gaussian smearing of 0.01 eV, and a correction of the energy for the cell's dipole. Structures, and every value that names no other method, are from r²SCAN+rVV10 on Γ alone, at its own lattice constant. Structures, paths and vibrations are on quicker settings (450 eV, coarser grids and softer datasets), and the values under energies are single points at 500 eV. At each minimum and top the next lower total moment was tried too. So was the next higher, if the free guest and the empty sheet have that much, if moments were opposed, or if the gap for turning a spin was under 1.2 eV. Where a low-lying state had two or more unpaired electrons on separate atoms, one start with those opposed was tried as well. The values of HSE06+D3(BJ), rev-vdW-DF2, RPBE+D3(0) are single points at those structures, from r²SCAN+rVV10's lowest spin state and any of another total within 0.4 eV, and not their own minima or saddles. D3 is added by the library dftd3, with no three-body term. Each value under energies includes the change that r²SCAN+rVV10 gave on a shifted 2×2 k-mesh. The periodic cell is neutral, with one guest, and the sheet free-standing, with no substrate or field. Spin is collinear, with no spin–orbit coupling. Energies are static, with no zero-point or thermal terms, except where they say so.", "search": "The learned potential PET-MAD-S 1.6 proposed the structures. It relaxed the gas from 36 random places and turns within the sheet, each at a fixed height and within 2.1 Å of the defect's middle, and from ten above it. From 3 of the lowest of those in which the gas and the sheet stayed whole, it pulled the gas out to both sides, which gave 3 whole ways through. r²SCAN+rVV10 followed the lowest from end to end, by our own optimiser: each image was relaxed across the path, with a spring to its proposed place, and the saddles of any highest humps were then converged with no spring. A saddle's order was tested only in the gas's own vibrations. Minima were relaxed in r²SCAN+rVV10 with every atom free and the cell fixed. No way was tried on which the gas comes out in pieces or changes atoms with the sheet, and reactions weren't searched for, so a lower route or minimum may exist.", "lab_check": "This kind missed four of its five marks against measurements, in r²SCAN+rVV10, one of them only for want of two rates. The barriers out of bilayer silica's cage for Ar, Kr and Xe are 1% under, 11% over and 22% over those that we infer from release temperatures on Ru (Zhong et al., Adv. Funct. Mater. 29, 1806583), so their rise from Ar to Xe is 57% too steep. Ten wells on graphene are 19% deeper in all than values scaled from graphite's, and neon's twice as deep. Three wells' heights are within 4%. Of twelve measured limits on rates through perfect sheets, ten are met, and for two we have no rate. We found no measured barrier for a known vacancy, boundary or hole, so those are unchecked.", "known_errors": "The search can miss a lower path or minimum. Eight random cases were searched again, harder and from another seed: seven gave the same within 2 meV, and one a top 16% higher. In cells 1.8 times as large, three cases on graphene and h-BN had tops and wells within 7%. The other functionals are at the main one's lattice constant, so part of their spread is strain. In graphene and h-BN, RPBE gains about 0.8 eV for each Å by which the sheet's bonds lengthen in all, which can be most of a low barrier, and rev-vdW-DF2 a third of that. On the chalcogenides that turns the relaxations' noise into up to 0.01 eV, or all of helium's well. ", "definitions": "Energies count from the free, relaxed gas and the empty sheet, unless they say otherwise. The path runs from above the sheet to below it. A height is that of the gas's centre of mass over the sheet's middle plane, as that lies about the opening. A well is a minimum in which the gas is whole, and none of its atoms lies within 1.2 times their covalent radii's sum of one of the sheet's. A minimum that fails that test counts as bonded, but for a noble gas's. The energy that is simply called the well's is that of the lowest before the path's first hump, or where the faces are alike, of any deeper one after its last, whose mirror image would come first. One within the opening is any between the first and last humps, and can lie outside the sheet. The contacts are the shortest, and the tightest for the atoms' covalent radii, and needn't be whole shells. An element's widening is the mean move, away from the gas and within the sheet's plane, of its atom that is nearest to the gas and any up to 0.3 Å further.", "empty_sheet": {"cell": "Mo26Se54", "lattice_constant_A": 3.308, "faces_are_alike": true, "widest_straight_channel_radius_to_the_nuclei_A": 1.9, "cell_moment_muB": {"r²SCAN+rVV10": 4.0, "HSE06+D3(BJ)": 4.0, "rev-vdW-DF2": 4.0, "RPBE+D3(0)": 4.0}, "largest_opposed_moments_in_the_atoms'_spheres_muB": {"HSE06+D3(BJ)": [0.4, -0.15]}, "gap_between_the_cells_levels_at_Γ_eV": {"r²SCAN+rVV10": 0.37, "HSE06+D3(BJ)": 0.84}, "about": "It was relaxed from the lowest form that an earlier search, in our DFT code, had found from starts near the plain cut. One whose atoms have hopped to other sites could be lower.", "largest_move_as_the_opening_relaxed_A": 0.12}, "free_gas": {"moment_muB": 0}, "outcome": "In r²SCAN+rVV10 the cell's moment at the top isn't that of the empty sheet and the free gas, so the top and any rate assume that the spin changes freely on the way.", "energies": {"top_over_the_free_gas_eV": {"r²SCAN+rVV10": 3.94, "HSE06+D3(BJ)": 3.73, "rev-vdW-DF2": 3.76, "RPBE+D3(0)": 4.13}, "well_over_the_free_gas_eV": {"r²SCAN+rVV10": -0.089, "HSE06+D3(BJ)": -0.124, "rev-vdW-DF2": -0.085, "RPBE+D3(0)": -0.091}, "top_over_the_well_eV": {"r²SCAN+rVV10": 4.03, "HSE06+D3(BJ)": 3.85, "rev-vdW-DF2": 3.84, "RPBE+D3(0)": 4.22}}, "agreement": {"top_over_the_free_gas": "The 4 functionals span 0.40 eV (10% of r²SCAN+rVV10's value), and agree on the sign.", "well_over_the_free_gas": "The 4 functionals span 0.039 eV (44% of r²SCAN+rVV10's value), and agree on the sign."}, "the_gas's_vibrations_per_cm": {"about": "Harmonic, with the sheet held still, and negative where imaginary. Those under about 100 are within the noise.", "at_the_top": [201, 205], "along_the_path": 141}, "what_zero_point_energy_would_add_to_the_top_eV": 0.025, "rates": {"about": "Passages a second through one opening, from the gas at 1 bar, by harmonic transition-state theory with no tunnelling: the prefactor times exp(−top/kT). The prefactor has the ideal gas's free energy, and its vibrations and zero-point energy, free and at the top, with the sheet held still and soft or imaginary modes taken as at least 50 cm⁻¹. It counts one saddle, however many alike there are, and assumes that the opening is empty, so it's rough, by a factor of ten or more. A method whose rate would exceed that at which the gas arrives at the channel is left out.", "at_25_C": {"the_gas's_entropy_J_per_mol_K": 155, "log10_of_arrivals_per_s": 8.4, "log10_of_the_prefactor_per_s": 5.8, "log10_of_the_rate_per_s": {"r²SCAN+rVV10": -60.8, "HSE06+D3(BJ)": -57.3, "rev-vdW-DF2": -57.8, "RPBE+D3(0)": -64.0}, "spread_in_decades": 6.8}, "at_400_C": {"the_gas's_entropy_J_per_mol_K": 172, "log10_of_arrivals_per_s": 8.3, "log10_of_the_prefactor_per_s": 6.0, "log10_of_the_rate_per_s": {"r²SCAN+rVV10": -23.5, "HSE06+D3(BJ)": -21.9, "rev-vdW-DF2": -22.2, "RPBE+D3(0)": -24.9}, "spread_in_decades": 3.0}}, "well_before_the_top": {"height_A": 5.0, "from_the_axis_A": 1.86, "closest_contacts_A": ["Ar to Se 3.87", "Ar to Se 3.88", "Ar to Se 3.89"], "bader_charge_e": -0.01, "largest_move_of_a_sheet_atom_A": 0.0, "cell_moment_muB": {"r²SCAN+rVV10": 4.0, "HSE06+D3(BJ)": 4.0, "rev-vdW-DF2": 4.0, "RPBE+D3(0)": 4.0}, "largest_opposed_moments_in_the_atoms'_spheres_muB": {"HSE06+D3(BJ)": [0.4, -0.16]}, "gap_between_the_cells_levels_at_Γ_eV": {"r²SCAN+rVV10": 0.37, "HSE06+D3(BJ)": 0.84}}, "top_of_the_path": {"height_A": 0.01, "from_the_axis_A": 0.01, "closest_contacts_A": ["Ar to Se 2.95", "Ar to Se 2.96", "Ar to Se 2.96", "Ar to Se 2.96", "Ar to Se 2.96", "Ar to Se 2.97"], "bader_charge_e": -0.11, "widening_A": {"Se": 0.49}, "largest_move_of_a_sheet_atom_A": 0.6, "cell_moment_muB": 0, "gap_between_the_cells_levels_at_Γ_eV": {"r²SCAN+rVV10": 0.4, "HSE06+D3(BJ)": 0.84}, "energy_of_deforming_the_sheet_alone_eV": 1.68}, "path": {"about": "In r²SCAN+rVV10 on the quicker settings and the coarser mesh, with the smearing's entropy. Here energies count from the first image, in which the gas is already near the sheet, at about -0.06 eV from the free gas. The images include the saddles that were climbed. The others are only roughly relaxed, on springs, and can lie a few per cent over those. Of two humps that mirror each other only one was climbed. ", "images_height_A": [4.62, 4.11, 3.65, 3.19, 2.7, 2.18, 1.66, 1.15, 0.68, 0.01, -0.67, -1.14, -1.65, -2.17, -2.69, -3.18, -3.64, -4.1, -4.59], "images_eV": [0.0, 0.26, 1.0, 1.88, 2.92, 3.6, 3.76, 3.79, 3.86, 3.97, 3.87, 3.79, 3.76, 3.61, 2.94, 1.9, 1.02, 0.27, 0.01], "images_cell_moment_muB": [4.0, 4.0, 4.0, 0.0, 0.0, 2.0, 0.0, 0.0, 0.0, 0.0, 0.0, 0.0, 0.0, 2.0, 0.0, 0.0, 4.0, 4.0, 4.0], "saddles": [{"height_A": 0.01, "eV": 3.97}]}, "structures": {"about": "Cartesian positions in Å, from r²SCAN+rVV10, of the guest and then of 24 of the sheet's atoms about its way.", "cell": [[14.884, 8.593, 0.0], [-14.884, 8.593, 0.0], [0.0, 0.0, 17.0]], "empty": ["Mo 3.31 0.02 0.00", "Se 4.95 -0.96 1.66", "Se 4.95 -0.96 -1.66", "Se -3.26 1.88 1.64", "Se -3.26 1.88 -1.64", "Se 1.57 -0.91 1.59", "Se 1.57 -0.91 -1.59", "Mo -1.61 2.92 0.00", "Se 0.03 1.91 1.59", "Se 0.03 1.91 -1.59", "Se -1.64 4.80 1.67", "Se -1.64 4.80 -1.67", "Mo 1.70 2.92 0.00", "Se 3.31 1.91 1.67", "Se 3.31 1.91 -1.66", "Mo -1.68 -2.93 0.00", "Se 0.00 -3.82 1.66", "Se 0.00 -3.82 -1.66", "Mo 1.64 -2.88 0.00", "Se 3.30 -3.80 1.66", "Se 3.30 -3.80 -1.66", "Mo -3.33 -0.07 0.00", "Se -1.64 -0.98 1.59", "Se -1.64 -0.98 -1.59"], "well_before_the_top": ["Ar 1.61 0.92 5.00", "Mo 3.32 0.01 0.00", "Se 4.95 -0.96 1.67", "Se 4.95 -0.96 -1.66", "Se -3.26 1.88 1.64", "Se -3.26 1.88 -1.64", "Se 1.57 -0.91 1.59", "Se 1.57 -0.91 -1.59", "Mo -1.61 2.92 0.00", "Se 0.03 1.91 1.59", "Se 0.03 1.91 -1.59", "Se -1.64 4.80 1.67", "Se -1.64 4.80 -1.67", "Mo 1.70 2.92 0.00", "Se 3.31 1.91 1.66", "Se 3.31 1.91 -1.66", "Mo -1.68 -2.93 0.00", "Se 0.00 -3.82 1.66", "Se 0.00 -3.82 -1.66", "Mo 1.64 -2.88 0.00", "Se 3.30 -3.81 1.67", "Se 3.30 -3.81 -1.66", "Mo -3.33 -0.07 0.00", "Se -1.64 -0.98 1.59", "Se -1.64 -0.98 -1.59"], "top_of_the_path": ["Ar 0.01 0.01 0.01", "Mo 3.45 -0.14 0.01", "Se 5.13 -1.03 1.65", "Se 5.10 -1.02 -1.69", "Se -3.22 1.86 1.67", "Se -3.17 1.84 -1.56", "Se 2.07 -1.19 1.77", "Se 2.04 -1.19 -1.81", "Mo -1.61 3.06 0.07", "Se -0.01 2.36 1.81", "Se 0.01 2.38 -1.77", "Se -1.68 4.97 1.70", "Se -1.66 4.91 -1.64", "Mo 1.60 3.07 -0.01", "Se 3.19 1.84 1.61", "Se 3.19 1.85 -1.61", "Mo -1.85 -2.93 -0.06", "Se 0.00 -3.67 1.56", "Se 0.00 -3.71 -1.67", "Mo 1.85 -2.92 -0.07", "Se 3.43 -3.90 1.64", "Se 3.46 -3.93 -1.70", "Mo -3.46 -0.14 0.07", "Se -2.05 -1.17 1.77", "Se -2.03 -1.18 -1.77"]}, "run_times": ["r²SCAN+rVV10 relaxations of the perfect sheet's unit in VASP, at eight lattice constants (3 atoms): 997 s on 32 vCPUs (AMD EPYC).", "r²SCAN+rVV10 relaxation in VASP, with any trials of other spin states, 4 runs (80 to 81 atoms): 9,739 to 23,728 s each on 32 vCPUs (AMD EPYC, Intel Xeon).", "a search for resting places and paths, by the learned potential PET-MAD-S 1.6 (81 atoms): 346 s on 8 vCPUs (AMD EPYC).", "r²SCAN+rVV10 relaxation of one image across its path, in VASP, 20 runs (81 atoms): 1,566 to 9,896 s each on 16 vCPUs (AMD EPYC, Intel Xeon).", "r²SCAN+rVV10 search for the lowest crossing of two spin states, in VASP (81 atoms): 11,971 s on 32 vCPUs (AMD EPYC).", "r²SCAN+rVV10 search for a saddle in VASP, with the guest's vibrations and any trials of other spin states there (81 atoms): 7,689 s on 32 vCPUs (Intel Xeon).", "single points in VASP, with any trials of other spin states, by r²SCAN+rVV10, rev-vdW-DF2, RPBE+D3(0), 3 runs (80 to 81 atoms): 15,030 to 30,730 s each on 16 vCPUs (Intel Xeon).", "single points in VASP, with any trials of other spin states, by r²SCAN+rVV10, HSE06+D3(BJ), 3 runs (80 to 81 atoms): 9,087 to 25,499 s each on 32 vCPUs (AMD EPYC, Intel Xeon).", "single points in VASP, with any trials of other spin states, by r²SCAN+rVV10 (80 atoms): 5,791 s on 16 vCPUs (Intel Xeon).", "single points in VASP, with any trials of other spin states, by r²SCAN+rVV10, rev-vdW-DF2, RPBE+D3(0) (1 atoms): 241 s on 8 vCPUs (AMD EPYC).", "single points in VASP, with any trials of other spin states, by r²SCAN+rVV10, HSE06+D3(BJ) (1 atoms): 191 s on 8 vCPUs (AMD EPYC).", "single points in VASP, with any trials of other spin states, by r²SCAN+rVV10 (1 atoms): 88 s on 8 vCPUs (AMD EPYC)."]}